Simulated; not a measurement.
{"formula": "CuPuF6", "space_group": "P-1", "property": "relaxed structure and formation energy", "method": {"name": "r²SCAN", "program": "dft", "known_error": "On compounds of Pa to Cm in our tests, with or without rVV10, it missed over 50 measured formation enthalpies by 0.07 to 0.08 eV per atom and 147 volumes by 2.2% on average."}, "notes": ["The values with spin–orbit coupling rest on a further run, with no atom moved and the spins started along c. All the others leave it out. With Pa to Cm we haven't tested the coupling's effect on the formation energy against measurement, and it can differ much between functionals and between programs.", "The hull is built from a list of measured and predicted phases of these elements, in the same method. Most of those were relaxed by a learned potential and then loosely by DFT, which in a few left the potential's cell as it was.", "In our tests the cohesive energies of 22 transition metals missed by 0.4 eV per atom on average, and a compound carries its elements' errors in proportion.", "In our tests the cohesive energies of Th to Cm missed by up to 1 eV per atom.", "The density takes Pu's mass number as 244.", "A label such as F1 counts that element's sites, in the structure's order.", "The formation energy is relative to fcc Cu, distorted δ-Pu (not its usual form, antiferromagnetic in r²SCAN, unlike the real metal) and F₂ molecules.", "A partly filled 5f shell has several states in r²SCAN, and a calculation can end in one that is up to 0.1 eV per atom above the lowest, with another gap and another ranking of the magnetic orders. An order of the 5f electrons can distort a crystal far more here than it really does: in our tests it strained a cubic one by 3.5%.", "The moments on plutonium are the spins alone, without the orbital moment, which opposes the spin and is usually as large or larger. The real moments on plutonium, and their order, may be quite different, or they may vanish.", "Plutonium has no stable isotope, so this crystal is radioactive.", "r²SCAN can choose the wrong magnetic order, or give one to a crystal that really has none."], "caution": "Some of these results are doubtful; see the notes after them.", "structure": {"cell": {"a": 5.089, "b": 5.166, "c": 5.734, "alpha": 89.74, "beta": 65.31, "gamma": 62.4}, "sites": [["Cu", "1a", 0, 0, 0], ["Pu", "1g", 0, 0.5, 0.5], ["F", "2i", 0.1313, 0.1027, 0.2377], ["F", "2i", 0.14, 0.2333, 0.7712], ["F", "2i", 0.4968, 0.3995, 0.2544]], "relaxed_in": "r²SCAN", "before_relaxation": {"source": "a calculated one from the Open Quantum Materials Database", "left_out_as_compressed": true, "compared_with": "the relaxed cell, which is over 3% larger"}}, "values": {"formation_energy_eV_per_atom": -3.055, "energy_above_hull_meV_per_atom": 68, "cohesive_energy_eV_per_atom": 4.61, "band_gap_eV": 0.8, "gap_is_direct": false, "least_direct_gap_eV": 0.91, "density_g_per_cm3": 5.93, "volume_Å3_per_atom": 14.75, "magnetic_order": "ferrimagnetic", "kind_of_order_is_decided_in_this_method": false, "net_moment_μB_per_formula_unit": 3.0, "formation_energy_with_spin_orbit_eV_per_atom": -3.075, "band_gap_with_spin_orbit_eV": 0.86, "dimensions_of_bonding": 3, "is_polar": false, "nearest_neighbours_Å": {"Cu–F": 1.92, "Pu–F": 2.11}, "neighbours": {"Cu": "6 F (4 at 1.92 and 2 at 2.23 Å) [CuF₆ octahedron, uneven bonds, angles 85 to 95°]", "Pu": "6 F (2 at 2.11 and 4 at 2.20 Å) [PuF₆ octahedron, angles 86 to 94°]", "F1": "1 Cu at 1.92 Å and 1 Pu at 2.20 Å", "F2": "1 Cu at 1.92 Å and 1 Pu at 2.20 Å", "F3": "1 Pu at 2.11 Å and 1 Cu at 2.23 Å"}, "shortest_distances_of_other_pairs_Å": {"Cu–Pu": 3.85}, "lowest_mixture_of_other_formulas": [{"formula": "PuF4", "space_group": "C2/c", "share_of_atoms": 0.625, "formation_energy_eV_per_atom": -3.897, "structure_is_from": "the Materials Project"}, {"formula": "CuF2", "space_group": "P2_1/c", "share_of_atoms": 0.375, "formation_energy_eV_per_atom": -1.833, "structure_is_from": "the Materials Project"}], "energy_above_that_mixture_meV_per_atom": 68}, "notes_on_the_results": {"notes": ["DFT reaches this structure both by itself and after a learned potential has taken the relaxation's first steps. No distortion of lower symmetry was looked for, except any that an order of spins or orbitals brings, so the crystal may be unstable against one.", "The crystal's relaxation began in space group R-3 with 8 atoms in the primitive cell, and didn't keep that symmetry.", "Through its 6 F, Cu shares corners with 6 Pu. Through its 6 F, Pu shares corners with 6 Cu.", "No other structure of this formula was found to lie lower.", "The magnetic order is undecided, since the states that were compared may fill their orbitals differently.", "Against the structure on which the magnetic orders were first compared, the lowest one's relaxation strains the crystal by up to 5.1% and shifts atoms by up to 0.12 Å.", "The band gap is indirect, from the zone-boundary point k = (0.5, 0, 0.5) to the zone-boundary point k = (0, 0.5, 0). Both edges of the gap belong to the majority spin. The least direct gap within one spin lies at the zone-boundary point k = (0, 0.5, 0). r²SCAN puts the filled 5f levels of plutonium too high and the empty ones too low, so the real gap may be much wider than r²SCAN's, as it was by 1.5 to 2 eV in our tests of three dioxides. Here k is in the reciprocal axes of the conventional cell."]}, "run_times": {"relaxation_and_ground_state": ["The learned potential PET-OMat, first guess at the structure, which DFT may not use (8 atoms): 8 s on 4 vCPUs (Intel Xeon).", "r²SCAN single point, 12 runs (spin-polarised): from 23 s (8 atoms, 196 k-points, light settings) to 1.9 min (8 atoms, 98 k-points) on 4 vCPUs (Intel Xeon), summing to 10 min.", "r²SCAN single point, 14 runs (spin-polarised): from 28 s (8 atoms, 800 k-points) to 6.3 min (32 atoms, 108 k-points) on 16 vCPUs (Intel Xeon), summing to 26 min.", "r²SCAN relaxation, 11 runs (spin-polarised): from 21 s (8 atoms, 162 k-points, 2 steps) to 26 min (32 atoms, 48 k-points, 22 steps) on 16 vCPUs (Intel Xeon), summing to 64 min.", "r²SCAN single point with band energies, 2 runs (8 atoms, 336 k-points, spin-polarised): 29 s (bands at 51 k-points) and 81 s (bands at 546 k-points) on 16 vCPUs.", "r²SCAN single point with band energies (8 atoms, 100 k-points, bands at 18 k-points, spin-polarised): 1.9 min on 4 vCPUs (Intel Xeon).", "r²SCAN+SOC single point with band energies (8 atoms, 100 k-points, bands at 18 k-points): 2.2 min on 16 vCPUs (Intel Xeon).", "Together these used 26 vCPU-hours."]}}